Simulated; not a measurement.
{"formula": "Yb2O2S", "space_group": "P-3m1", "property": "refractive index and optical absorption", "method": {"name": "r²SCAN by independent particles, moved to HSE06's gap, without excitons, local fields, phonons or spin–orbit coupling", "program": "dft"}, "notes": ["Optical spectrum by independent particles, in the DFT code with r²SCAN, without excitons, local fields, phonons or spin–orbit coupling. Every transition is moved up by 3.03 eV, which makes the least direct gap 3.11 eV, as in HSE06. That is also its band gap.", "The remaining notes are on the crystal's structure and ground state.", "r²SCAN binds trivalent Yb too weakly, by about 0.6 eV for each Yb atom beyond its usual error, and divalent YbCl₂ by 0.4, in our tests against measurement. It also puts Yb's filled 4f levels too high, which narrows the gap of a compound of divalent Yb or closes it.", "The ground state's two gaps alone don't show whether spin–orbit coupling has inverted the bands.", "Beside the open 4f shell of trivalent Ce, Eu or Yb, the gap in r²SCAN usually opens at the 4f levels, and was 4 to 8 times too narrow in our tests on five oxides.", "r²SCAN can choose the wrong magnetic order, or give one to a crystal that really has none."], "caution": "Some of these results are doubtful; see the notes after them.", "structure": {"cell": {"a": 3.726, "c": 6.475}, "sites": [["Yb", "2d", "1/3", "2/3", 0.2822], ["O", "2d", "1/3", "2/3", 0.6296], ["S", "1a", 0, 0, 0]], "relaxed_in": "r²SCAN", "starting_structure": "a calculated one from the Materials Project"}, "values": {"refractive_index_at_589_nm": null, "onset_of_direct_absorption_at_1_per_μm_eV": null}, "ground_state": {"method": "r²SCAN", "program": "dft", "energy_above_hull_meV_per_atom": 0, "magnetic_order": "antiferromagnetic", "kind_of_order_is_decided_in_this_method": false}, "notes_on_the_results": {"notes": ["The unshifted direct gap is under 0.15 eV. The dipoles grow as one over that gap, and a shift doesn't shrink them, so the absorption near the edge can be far too high. So none of the figures in these notes is given as a value.", "The transition across r²SCAN's least direct gap is forbidden or nearly so: its Kane energy 2|p|²/m is under 0.01 eV. No transition at that point up to 3.0 eV higher has a mean Kane energy of 1 eV. But absorption is strong just above that gap, from transitions at other k-points, so this one doesn't describe the edge, which is given no Kane energy.", "Averaged over polarisations, absorption reaches 1 per μm (10⁴ cm⁻¹) at 3.11 eV, which is at the band gap of 3.11 eV, and 10 per μm at 3.11 eV. At 589 nm (2.10 eV) there is none.", "Up to 10 eV, the mean ε₂ has peaks of 2.9 at 3.2 eV, 3.3 at 4.1 eV, 0.75 at 6.8 eV and 5.2 at 8.7 eV.", "With the ions held, the mean permittivity is 4.84 in the static limit, for a long-wave index of 2.20 and a birefringence of 0.025. At 589 nm the mean refractive index is 2.31 (2.30 across c and 2.32 along c), with a birefringence of 0.021. The mean index rises by 0.1148 from 656 to 486 nm, for an Abbe number of 11.4.", "Sunlight (AM1.5G) offers 1.3 mA/cm² above the band gap of 3.11 eV, of which a film 500 nm thick on a mirror, with no reflection at its front, absorbs 1.3. With only the radiative loss of a perfect absorber with that gap, the film's efficiency would be 3.4%.", "The shift exceeds the gap that it corrects, so the strength of the absorption near the edge is uncertain. In a magnet one shift for all transitions is crude, and those within an ion's own shell, which colour many such crystals, are missing. r²SCAN misplaces the f levels of Yb, so the transitions from or to them are unreliable.", "The remaining notes are on the crystal's structure and ground state.", "The magnetic order is undecided, since the lowest states are too close to rank with confidence."], "on_the_method": {"known_error": "Our tests don't cover a spectrum that fails its checks."}}, "run_times": {"this_property": ["HSE06 single point with band energies (10 atoms, 72 k-points, bands at 2 k-points, spin-polarised): 1.9 min on 16 vCPUs (AMD EPYC).", "r²SCAN single point with independent-particle optics, 2 runs (10 atoms, 676 k-points, spin-polarised): 21 s (1 k-point for the optics, 33 empty bands) and 5.0 min (53 empty bands) on 16 vCPUs (AMD EPYC).", "Together these used 1.9 vCPU-hours."]}}